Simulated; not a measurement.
{"formula": "C15H19BBr2Fe", "space_group": "P-1", "property": "relaxed structure and formation energy", "method": {"name": "r²SCAN+rVV10", "program": "dft", "known_error": "On molecular and organic crystals with hydrogen in our tests, none with a Hubbard U, it put 14 formation energies 0.1 eV per atom below their measured enthalpies, and made volumes 5% too small, on average. Its competing phases and elements may have used any of our builds. Put on one zero, their energies agreed within 0.13 meV per atom in nine of ten, but about one magnetic run in fifty ended in another state."}, "notes": ["The hull is built from a list of measured and predicted phases of these elements, in the same method. Most of those were relaxed by a learned potential and then loosely by DFT, which in a few left the potential's cell as it was.", "In our tests the cohesive energies of 22 transition metals missed by 0.4 eV per atom on average, and a compound carries its elements' errors in proportion.", "The formation energy leaves out zero-point energy, which matters with so much hydrogen.", "The cohesive energy is relative to free atoms, and not to free molecules.", "An organic compound can lie far above the hull and still keep, since its bonds change only over high barriers.", "The groups are judged by their atoms' distances, and leave out bonds to metals.", "A label such as C1 counts that element's sites, in the structure's order.", "Our list of phases has no other structure of this formula, so none was compared.", "In a crystal of molecules, the gap in r²SCAN+rVV10 was typically 35 to 45% narrower than by G₀W₀ in our tests."], "values": {"formation_energy_eV_per_atom": -0.116, "energy_above_hull_meV_per_atom": 105, "cohesive_energy_eV_per_atom": 4.7, "band_gap_eV": 2.29, "gap_is_direct": false, "least_direct_gap_eV": 2.3, "density_g_per_cm3": 1.91, "volume_Å3_per_atom": 9.74, "magnetic_order": "none", "covalent_groups_of_non_metals_per_formula_unit": {"C5H4BBr2": 1, "C10H15": 1}, "dimensions_of_bonding": 0, "is_polar": false, "nearest_neighbours_Å": {"C–H": 1.08, "C–C": 1.42, "B–C": 1.5, "B–Br": 1.93, "Fe–C": 2.03}, "neighbours": {"Fe": "10 C at 2.03 to 2.06 Å", "B": "1 C at 1.50 Å and 2 Br at 1.93 Å", "C1, C2, C3 and C5": "1 H at 1.08 Å, 2 C at 1.42 to 1.45 Å (C–C–C 108 to 109°) and 1 Fe at 2.03 to 2.05 Å", "C4": "2 C at 1.45 Å, 1 B at 1.50 Å and 1 Fe at 2.05 Å", "C6, C7, C12, C14 and C15": "3 H at 1.09 to 1.10 Å and 1 C at 1.49 Å", "C8, C9, C10, C11 and C13": "3 C at 1.43 to 1.49 Å and 1 Fe at 2.03 to 2.06 Å", "H1, H2, H3, H4, H5, H6, H7, H8, H9, H10, H11, H12, H13, H14, H15, H16, H17, H18 and H19": "1 C at 1.08 to 1.10 Å", "Br1 and Br2": "1 B at 1.93 Å"}, "lowest_mixture_of_other_formulas": [{"formula": "CH4", "space_group": "I-43m", "share_of_atoms": 0.625, "formation_energy_eV_per_atom": -0.258, "structure_is_from": "the Materials Project"}, {"formula": "C", "share_of_atoms": 0.263}, {"formula": "FeBr2", "space_group": "P-3m1", "share_of_atoms": 0.079, "formation_energy_eV_per_atom": -0.7, "structure_is_from": "the Materials Project"}, {"formula": "B4C", "space_group": "Cm", "share_of_atoms": 0.033, "formation_energy_eV_per_atom": -0.13, "structure_is_from": "the Materials Project"}], "energy_above_that_mixture_meV_per_atom": 105}, "structure": {"cell": {"a": 7.046, "b": 8.55, "c": 12.838, "alpha": 94.2, "beta": 91.65, "gamma": 106.12}, "sites": [["Fe", "2i", 0.0999, 0.1239, 0.2643], ["B", "2i", 0.1393, 0.6341, 0.7472], ["C", "2i", 0.0927, 0.0242, 0.6453], ["C", "2i", 0.0993, 0.8601, 0.6276], ["C", "2i", 0.1424, 0.0759, 0.7535], ["C", "2i", 0.1555, 0.8071, 0.7255], ["C", "2i", 0.179, 0.9434, 0.803], ["C", "2i", 0.2696, 0.2533, 0.0495], ["C", "2i", 0.2719, 0.8981, 0.1101], ["C", "2i", 0.3038, 0.2065, 0.1566], ["C", "2i", 0.3064, 0.0474, 0.1837], ["C", "2i", 0.3497, 0.0571, 0.2941], ["C", "2i", 0.3492, 0.3153, 0.2504], ["C", "2i", 0.3683, 0.9196, 0.3546], ["C", "2i", 0.3752, 0.2224, 0.3354], ["C", "2i", 0.374, 0.4947, 0.2569], ["C", "2i", 0.42, 0.2838, 0.4475], ["H", "2i", 0.0496, 0.0962, 0.5882], ["H", "2i", 0.065, 0.7844, 0.5545], ["H", "2i", 0.1444, 0.1937, 0.7912], ["H", "2i", 0.1583, 0.8922, 0.0492], ["H", "2i", 0.1793, 0.149, -0.0006], ["H", "2i", 0.2183, 0.9421, 0.8847], ["H", "2i", 0.1931, 0.3481, 0.0516], ["H", "2i", 0.2239, 0.7869, 0.1506], ["H", "2i", 0.2612, 0.8048, 0.3255], ["H", "2i", 0.2776, 0.5267, 0.199], ["H", "2i", 0.3455, 0.9423, 0.4374], ["H", "2i", 0.3417, 0.5403, 0.3341], ["H", "2i", 0.368, 0.3908, 0.4663], ["H", "2i", 0.35, 0.1907, 0.4989], ["H", "2i", 0.4074, 0.8947, 0.0713], ["H", "2i", 0.4095, 0.3003, 0.012], ["H", "2i", 0.4204, 0.6817, 0.5333], ["H", "2i", 0.4734, 0.4393, 0.7576], ["H", "2i", 0.516, 0.9029, 0.3482], ["Br", "2i", 0.0891, 0.4616, 0.6352], ["Br", "2i", 0.1699, 0.5698, 0.8865]], "relaxed_in": "r²SCAN+rVV10", "before_relaxation": {"source": "a measured one from the Crystallography Open Database", "space_group": "P-1", "cell": {"a": 7.233, "b": 8.662, "c": 13.152, "alpha": 92.87, "beta": 91.02, "gamma": 106.66}, "sites": [["Fe", "2i", 0.0996, 0.1241, 0.2629], ["B", "2i", 0.13, 0.6362, 0.7478], ["C", "2i", 0.0982, 0.028, 0.6486], ["C", "2i", 0.1029, 0.867, 0.6318], ["C", "2i", 0.1417, 0.0735, 0.7528], ["C", "2i", 0.1528, 0.8098, 0.7263], ["C", "2i", 0.1753, 0.9428, 0.8026], ["C", "2i", 0.2784, 0.2516, 0.0501], ["C", "2i", 0.2784, 0.9011, 0.1168], ["C", "2i", 0.3053, 0.208, 0.1565], ["C", "2i", 0.3088, 0.0504, 0.1867], ["C", "2i", 0.347, 0.0614, 0.2939], ["C", "2i", 0.3469, 0.3161, 0.2458], ["C", "2i", 0.3671, 0.9262, 0.3569], ["C", "2i", 0.3698, 0.2252, 0.3309], ["C", "2i", 0.3761, 0.4944, 0.2475], ["C", "2i", 0.4139, 0.2883, 0.4394], ["H", "2i", 0.0705, 0.0942, 0.5985], ["H", "2i", 0.0772, 0.8062, 0.5684], ["H", "2i", 0.1474, 0.1759, 0.7845], ["H", "2i", 0.1861, 0.9024, 0.0616], ["H", "2i", 0.197, 0.1568, 0.0105], ["H", "2i", 0.2069, 0.9417, 0.873], ["H", "2i", 0.2162, 0.3383, 0.0509], ["H", "2i", 0.2276, 0.8049, 0.1554], ["H", "2i", 0.2769, 0.8242, 0.3301], ["H", "2i", 0.2954, 0.5187, 0.1934], ["H", "2i", 0.338, 0.9477, 0.4278], ["H", "2i", 0.34, 0.5318, 0.3137], ["H", "2i", 0.3547, 0.3753, 0.4536], ["H", "2i", 0.3619, 0.2009, 0.4848], ["H", "2i", 0.4017, 0.899, 0.0879], ["H", "2i", 0.4045, 0.2882, 0.0189], ["H", "2i", 0.4459, 0.67, 0.549], ["H", "2i", 0.4878, 0.4504, 0.7637], ["H", "2i", 0.4995, 0.9186, 0.3537], ["Br", "2i", 0.0799, 0.4699, 0.6388], ["Br", "2i", 0.157, 0.5678, 0.8833]]}}, "measured": ["Measured at 173 K: a = 7.233 Å, b = 8.662 Å, c = 13.152 Å, α = 92.87°, β = 91.02° and γ = 106.66° (Eckensberger et al., Organometallics, 2010; COD 4066406). The relaxed volume is 6.1% smaller. In the measured cell, the relaxed fractional coordinates put every atom but H within 0.13 Å of its measured place, and every H within 0.32 Å. A measured place of H is often rough, above all where it was found with X-rays, which hardly see H and put it too near the atom that it is bonded to."], "notes_on_the_results": {"notes": ["DFT reaches this structure both by itself and after a learned potential has taken the relaxation's first steps. No distortion of lower symmetry was looked for, except any that an order of spins or orbitals brings, so the crystal may be unstable against one.", "Its volume ends 6% smaller than in the measured structure from which it began. The calculation leaves out thermal and zero-point expansion.", "Through its 10 C, Fe shares a corner with 1 B. Through its 1 C and 2 Br, B shares a corner with 1 Fe.", "The strongest bonds, judged by their lengths, form separate FeBC₁₅H₁₉Br₂ groups, and the shortest contact between those is H–H at 2.21 Å. Between atoms other than H it is C–C at 3.38 Å.", "The formation energy is relative to ferromagnetic bcc Fe, α-rhombohedral B, graphite, H₂ molecules and solid Br₂.", "No moments survive from a start with parallel spins.", "The band gap is indirect, from Γ to the zone-boundary point k = (0.5, 0, −0.5). The least direct gap lies at the zone-boundary point k = (0.5, 0, −0.5). Here k is in the reciprocal axes of the conventional cell."]}, "run_times": {"relaxation_and_ground_state": ["The learned potential PET-OMat, first guess at the structure, which DFT may not use (76 atoms): 70 s on 4 vCPUs (AMD EPYC).", "r²SCAN+rVV10 single point, 2 runs (76 atoms, spin-polarised): 31 s (12 k-points) and 34 s (18 k-points) on 16 vCPUs (Intel Xeon).", "r²SCAN+rVV10 relaxation, 4 runs (76 atoms): from 16 s (18 k-points, 2 steps) to 51 s (64 k-points, 2 steps) on 16 vCPUs, summing to 2.6 min.", "r²SCAN+rVV10 single point with band energies, 2 runs (76 atoms, 18 k-points): 19 s (bands at 31 k-points) and 36 s (bands at 65 k-points) on 16 vCPUs (AMD EPYC).", "Together these used 79 vCPU-minutes."]}}